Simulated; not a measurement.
{"material": "amorphous N₅₀Ta₃₆Si₁₄", "nominal_atomic_percent": {"N": 50.0, "Si": 14.0, "Ta": 36.0}, "how_its_cells_were_made": "The learned potential PET-MAD-S 1.6 cooled 6 melts of about 100 atoms (starting temperature 3600 to 3900 K) at 79 to 86 K/ps, with its pressure corrected to DFT's, to 45% of their starting temperature, and then to 300 K in a few ps. VASP, in r²SCAN at one k-point, without spin, then relaxed each glass's atoms and volume at 0 K. Springs keep nitrogen atoms from pairing while a cell is hot, so a real melt might lose that nitrogen as gas. So fast a quench leaves more disorder than a real glass has, and the composition may really crystallise or unmix. A quench can leave far fewer Si–N bonds than a sputtered film has.", "cells": 6, "density": {"method": "The volume that VASP's r²SCAN gave after the learned potential's quench.", "known_error": "Against 31 measured amorphous metals it was 3% high on average, and its root-mean-square error in a change was 9%.", "g_per_cm3": 9.98}, "resistivity": {"method": "Calculated by the Kubo–Greenwood formula, in r²SCAN without spin, by our plane-wave PAW DFT code, at 500 eV on a shifted 3×3×3 mesh. The formula's delta function is broadened to a half-width of 0.1 eV at 1/e of its height. The cells' conductivities are averaged over the axes and then over the cells. The structure is VASP's relaxed one, with no thermal motion, so the temperature enters only by the Fermi function. Spin–orbit coupling, localisation beyond the cell, and a real sample's impurities, voids and surfaces are left out.", "known_error": "Our check covered only alloys that are at least half metal, which this isn't. One paper's six films of Ta, W or Mo, with over half Si and N, came out at 0.4 to 1.1 of their measured values.", "numerical_tests": "In tests on other cells, a 4×4×4 mesh moved seven resistivities by −2 to +7%. In PBEsol, 200 atoms moved three glasses' by about 1%, and raised a better conductor's by 19%. Our own sum on VASP's matrix elements agreed within 3% in three cells, in r²SCAN and PBEsol.", "cautions": ["Some of these results are doubtful; see the notes after them."], "at_300_k_microohm_cm": 680.0, "its_standard_error_over_the_cells": 70.0, "by_cell_microohm_cm": {"1": 771.0, "2": 579.0, "3": 607.0, "4": 618.0, "5": 650.0, "6": 1000.0}, "at_other_broadenings_microohm_cm": {"0.05 eV": 854.0, "0.2 eV": 621.0, "0.4 eV": 540.0}, "notes_on_the_results": {"cautions": ["In cells 1, 2, 5 and 6, the program found no broadening at which the conductivity is level at 300 K.", "Halving or doubling the broadening changes it by over a fifth, so it isn't converged."]}}, "thermal_conductivity": {"method": "The electrons' part is from the same Kubo–Greenwood sums, in r²SCAN without spin, by our plane-wave PAW DFT code. The vibrations' part is by the harmonic theory of Allen and Feldman, in r²SCAN without spin, by our plane-wave PAW DFT code. That relaxed the atoms of cells 1 and 2 again, and found the force constants by perturbation theory, at 500 eV and Γ with the levels smeared by 0.2 eV. They were interpolated to 4×4×4 wavevectors, and the theory's delta function was given a standard deviation of 1.1 to 1.2 meV. The structure is frozen at every temperature. Anharmonicity and the long free paths of sound waves are left out.", "known_error": "It failed our check on 17 totals from laboratories, with a root-mean-square error of the logarithm of 44%, against 42% for a guess from one resistivity for all. Without one paper's three Fe–Sn films, whose values are indirect, those are 27 and 39%. No alloy so poor in metal was among them. The electrons' part has the resistivity's error. In five non-magnetic glasses the vibrations' part was 0.4 to 0.8 of what the measured total leaves after the Wiedemann–Franz law. Only room temperature was compared.", "cautions": ["Some of these results are doubtful; see the notes after them."], "total_at_300_k_w_per_m_k": 1.5, "electrons_part_at_300_k_w_per_m_k": 1.01, "their_lorenz_number_v2_per_k2": 2.3e-08, "vibrations_part_at_300_k_w_per_m_k": 0.49, "total_by_temperature_w_per_m_k": {"100 K": 0.67, "150 K": 0.903, "200 K": 1.11, "250 K": 1.31, "300 K": 1.5, "400 K": 1.88, "500 K": 2.26, "600 K": 2.67}, "notes_on_the_results": {"cautions": ["Halving or doubling the broadening changes the electrons' part by over a fifth, so it isn't converged."]}}, "thermopower": {"method": "The same Kubo–Greenwood sums, in r²SCAN without spin, by our plane-wave PAW DFT code.", "known_error": "It isn't converged in the mesh or the broadening, and halving or doubling that flipped its sign in about a third of 270 alloys. In three papers' nine glasses, eight of them based on Ca or Ga, its sign was right, and its root-mean-square error was 4 µV/K, against 6 for guessing zero. It didn't follow their changes with composition.", "at_300_k_microvolt_per_k": -10.3, "its_standard_error_over_the_cells": 2.0, "at_other_broadenings_microvolt_per_k": {"0.05 eV": -14.6, "0.2 eV": -6.0}}, "density_of_states": {"method": "Our sums over the same levels, in r²SCAN without spin, by our plane-wave PAW DFT code, each broadened by exp(−x²/s²) with s = 0.15 eV, and counting both spins.", "known_error": "It wasn't checked against measurements. A measured Sommerfeld coefficient is larger than the bare one, by the electrons' coupling to vibrations and spins.", "at_the_fermi_level_per_ev_and_atom": 0.21, "bare_sommerfeld_coefficient_mj_per_k2_and_mole_of_atoms": 0.49, "by_depth_below_the_fermi_level_per_ev_and_atom": {"0.5 eV": 0.25, "1 eV": 0.27, "1.5 eV": 0.25, "2 eV": 0.25, "2.5 eV": 0.32, "3 eV": 0.44, "3.5 eV": 0.51, "4 eV": 0.55, "4.5 eV": 0.59, "5 eV": 0.59, "5.5 eV": 0.62, "6 eV": 0.64, "6.5 eV": 0.61, "7 eV": 0.52, "7.5 eV": 0.43, "8 eV": 0.26}}, "thermodynamics": {"method": "Our harmonic sums over the modes of cells 1 and 2, in r²SCAN without spin, by our plane-wave PAW DFT code, at constant volume and with no part for electrons or spins.", "known_error": "They weren't checked against measurements. They leave out anharmonicity, expansion, the glass transition and the configurational entropy.", "heat_capacity_j_per_g_k": {"100 K": 0.108, "150 K": 0.155, "200 K": 0.192, "250 K": 0.221, "300 K": 0.243, "400 K": 0.272, "500 K": 0.289, "600 K": 0.299}, "vibrational_entropy_at_300_k_j_per_k_and_mole_of_atoms": 20.4, "zero_point_energy_mev_per_atom": 70.7}, "run_times": ["r²SCAN ground state and Kubo–Greenwood sums in our DFT code, 6 runs (100 atoms): 130 to 157 s each on 16 vCPUs (AMD EPYC).", "r²SCAN relaxation, perturbation theory and Allen–Feldman sums in our DFT code, 2 runs (100 atoms): 374 to 392 s each on 16 vCPUs (AMD EPYC)."]}